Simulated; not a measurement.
{"film": "amorphous In–Ga–Zn oxide (In:Ga:Zn = 4:2:3)", "defect": "one added H", "method": "Plane-wave PAW DFT in VASP 6.6.1, with the potentials In_d, Ga_d_GW, Zn, O and H, at 450 eV, in a periodic amorphous cell of about 72 metal atoms, made self-consistent at the one k-point (¼, ¼, ¼). Each run begins with a rough one in PBEsol, which in a charged cell gives a BRMIX warning, as it starts from neutral atoms. Every run is a single point at a structure that r²SCAN relaxed in our DFT code, in a cell that a learned potential had quenched. A defect's structure is a minimum from a search about one site. It needn't be the lowest there, nor its charge the stable one. The cell has one defect for about 100 O, and a uniform background cancels any charge. Its O are matched to the perfect film's by the least movement, which also names any vacant site, and a distance from the defect is from the nearest of that site and its H. r²SCAN and LAK are meta-GGAs, and HSE06 is a screened hybrid. A shift is a core electron's binding energy, as XPS sees it, less its element's mean in the perfect cell. An initial-state shift has no hole, and is that of the depth of r²SCAN's 1s level, for the metals too. A shift with the hole comes from the cost in total energy of taking an electron from one atom's O 1s, In 3d, Ga 2p or Zn 2p shell and out of the cell, while the valence electrons relax, without spin, and the atoms and the other core electrons are held. That cost less the 1s level's depth is set against its mean over eight O, or two atoms of that metal, drawn at random from the perfect cell, and the difference is added to the initial-state shift. A defect's cell is aligned with the perfect one on the levels of the half of the atoms that lie furthest from the defect. The atoms described are any hydroxyl's O, the nearest metal to any H on metal and, where electrons are trapped, the nearby metal or pair of metals whose spheres gain most s electrons in r²SCAN. Beside an H, those must also match the metals that hold the electrons in our DFT code. If that leaves no O or no metal, the most changed one is added, which is that within 4 Å whose 1s level the defect moves most, up or down. In, Ga and Zn count as bonded to O within 2.65, 2.35 and 2.5 Å, and to H within 2.45, 2.2 and 2.25, and H to O within 1.3.", "film's_making": "The film is modelled by 6 cubic, periodic and stoichiometric cells of 168 atoms, with no surface and no hydrogen of their own. A learned potential cooled each from a melt, at 10 K/ps from 1,900 to 700 K, at no pressure. 2 more of this film's cells were dropped for beginning to crystallise. r²SCAN relaxed the cells to zero pressure, though a cube keeps a shear stress of about 1 GPa, and aged them: it put a vacancy (neutral, and +2) or a proton at each O, or a hydride beside each metal atom, relaxed, undid that and relaxed again, and kept any form that was over 0.04 eV lower with no O–O or metal–metal bond. A wider search can still find lower ones. A sputtered or ALD film isn't made so, and its structure may differ.", "known_errors": "An initial-state shift can have the wrong sign beside a defect: in our first 450 or so defects, r²SCAN's hole added 0.4 to 1.0 eV at a hydroxyl, and took 0.3 to 1.0 eV from a metal with trapped electrons, 0.2 ± 0.1 from a hydride's metal and 0.1 ± 0.2 from an O beside a vacancy. Beside a charged defect that was alone, with no free carriers, the shifts would be roughly 0.2 eV higher for each positive charge and lower for each negative one, which can be 100% of them, and that isn't added. The few drawn atoms leave the zero of the shifts with a hole unsure by about 0.04 eV, or 8% of a shift of 0.5 eV. In five defects' cells, a cutoff of 600 eV or four k-points moved r²SCAN's shifts by at most 0.01 eV, or 2% of their mean size. Between gases, such shifts were within about 5% of those of PySCF with all electrons, though each metal had only two or three gases. No larger cell was tried, and no second code has repeated a film.", "lab_check": "Against hydroxyls' measured O 1s shifts in eight crystalline hydroxides and oxyhydroxides, r²SCAN's were 14% (0.16 eV) off on average, mostly too small, which passes our bar of 25%. LAK's and HSE06's were 12% off. In amorphous InGaZnO₄, ZnGa₂O₄ and ZnAl₂O₄, seven separations of O 1s from a metal's line, less the same in that metal's own oxide, were 92% (0.23 eV) off in r²SCAN, which misses that bar, though the sources themselves scatter by 0.1 to 0.3 eV. The shifts of metal–metal bonds in GaSe and InSe had the right sign and were 33% too small, but are too few for a test. No shift at a vacancy or a hydride was checked.", "series": "XPS shifts: added H atoms in amorphous In–Ga–Zn oxide (In:Ga:Zn = 4:2:3)", "cell": {"name": "cell 2, site 78", "atoms_with_no_defect": "In32 Ga16 Zn24 O96", "side_Å": 12.93, "film's_density_g/cm³": 6.04}, "charge": "−1", "hydrogen_is": "H on metal", "atoms_within_4_Å_of_the_defect_or_described_below,_by_their_numbers_in_this_cell,_xyz_in_Å": "H 168: 0.00 0.00 0.00; Ga 45: -1.28 -1.18 0.51; In 0: 0.95 1.46 0.58; O 130: -2.22 0.08 -0.63; O 108: 0.19 -2.36 0.36; O 82: 1.90 -0.32 -1.54; Zn 48: 0.30 -0.97 -2.32; O 132: 1.69 -0.19 1.94; O 148: -1.51 -0.39 2.18; In 7: 2.24 -1.60 0.29; O 164: -0.87 2.37 1.15; O 147: 0.58 2.41 -1.26; Ga 35: -2.04 1.94 -0.27; Zn 49: 0.16 -0.37 3.20; O 95: -1.31 -1.89 -2.56; In 10: 1.82 1.56 -2.72; O 145: 0.04 0.65 -3.62; O 98: -3.00 -2.05 0.59; O 75: 2.69 2.33 1.35; O 162: -1.99 2.69 -1.96; Zn 65: -1.72 1.37 -3.32", "about_this_form": ["This form came from a search for H on metal, which usually isn't the lowest at this charge: in r²SCAN a hydroxyl beside a metal–metal bond is often lower."], "atoms": [{"line": "O 1s of atom 98", "is": "the most changed O within 4 Å", "neighbours_(and_how_many_O_each_metal_has)": "Ga at 1.83 Å (4 O), Ga at 1.93 Å (4 O), In at 2.20 Å (5 O)", "from_the_defect_Å": 3.68, "in_the_perfect_film": "Ga at 1.86 Å (4 O), Ga at 1.87 Å (4 O), In at 2.15 Å (5 O)", "moved_from_there_Å": 0.13, "initial-state_shift_in_r²SCAN_eV": 0.18, "of_which_the_change_from_the_perfect_film_eV": -0.45, "shift_with_the_hole_eV": {"r²SCAN": 0.31, "LAK": 0.33, "HSE06": 0.32}}, {"line": "Ga 2p of atom 45", "is": "the nearest metal to an H on metal", "neighbours": "O at 1.87, 1.89, 1.93 and 1.94 Å; H at 1.81 Å; nearest metal In at 3.02 Å", "from_the_defect_Å": 1.81, "in_the_perfect_film": "O at 1.83, 1.83, 1.87 and 1.89 Å; nearest metal Zn at 2.95 Å", "moved_from_there_Å": 0.29, "initial-state_shift_in_r²SCAN_eV": 0.22, "of_which_the_change_from_the_perfect_film_eV": -0.13, "shift_with_the_hole_eV": {"r²SCAN": 0.06, "LAK": 0.07, "HSE06": 0.07}}], "other_atoms_within_4_Å": {"columns": "the atom (and its neighbours), its distance from the defect in Å, its initial-state shift in r²SCAN, and the change in that from the perfect film, in eV", "rows": ["In 0 (4 O and 1 H, was 5 O) 1.84 0.23 0.06", "O 130 (InGa2Zn) 2.31 0.15 -0.21", "O 108 (In2Ga) 2.39 0.21 -0.19", "O 82 (In3Zn) 2.47 -0.14 -0.24", "Zn 48 (4 O) 2.53 0.51 0.27", "O 132 (In3Zn) 2.58 0.16 -0.09", "O 148 (Ga2Zn) 2.68 -0.12 -0.21", "In 7 (6 O) 2.77 -0.17 0.07", "O 164 (In2Ga) 2.77 0.02 0.00", "O 147 (In2Ga) 2.78 -0.45 -0.18", "Ga 35 (4 O) 2.83 0.04 -0.04", "Zn 49 (4 O) 3.22 0.06 -0.03", "O 95 (InZn2) 3.44 -0.08 0.11", "In 10 (6 O) 3.63 -0.57 -0.23", "O 145 (In2Zn2) 3.68 0.30 0.04", "O 75 (In3Zn) 3.80 0.18 0.03", "O 162 (GaZn2) 3.87 -0.15 0.23", "Zn 65 (3 O, was 4 O) 3.98 0.53 0.22"]}, "initial-state_shifts_in_r²SCAN_of_the_cell's_96_O": {"mean_change_from_the_perfect_film_of_the_12_within_4_Å_eV": -0.1, "greatest_eV": {"here": 0.8, "at_the_same_sites_in_the_perfect_film": 0.83}, "number_over_+0.8_eV": {"here": 1, "at_the_same_sites_in_the_perfect_film": 1}}, "rough_addition_to_the_shifts_beside_the_defect_if_it_were_alone,_with_no_background_or_free_carriers,_as_a_point_charge_in_the_film's_calculated_static_permittivity_eV": -0.2, "mean_seconds_for_one_hole_on_16_vCPUs,_with_the_last_two_starting_from_r²SCAN's_orbitals": {"the start in PBEsol": 241, "r²SCAN": 326, "LAK": 461, "HSE06": 2378}, "run_times": ["r²SCAN ground state, with core levels and field gradients, in VASP, 2 runs (168 to 169 atoms): 508 to 750 s each on 16 vCPUs (AMD EPYC, Intel Xeon).", "single points with a core hole in r²SCAN, then LAK, then HSE06, in VASP, 2 runs (169 atoms): 2,985 to 3,829 s each on 16 vCPUs (AMD EPYC, Intel Xeon).", "LAK ground state, with core levels and field gradients, in VASP (169 atoms): 668 s on 16 vCPUs (AMD EPYC).", "HSE06 ground state, with core levels and field gradients, in VASP (169 atoms): 3,550 s on 16 vCPUs (AMD EPYC)."]}